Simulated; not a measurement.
{"formula": "Mg3Si6P8", "space_group": "P4_332", "property": "point defect", "of": {"defect": "P vacancy", "site": ["P", "24e", 0.1117, 0.1374, 0.3757]}, "method": {"name": "r²SCAN supercell at one k-point, searched from several starting structures in PBEsol, corrected for its size, and set against HSE06's band edges", "program": "VASP 6.6.1, with our DFT code for the band edges and the permittivity, and pydefect 0.10.1 for the correction"}, "notes": ["The remaining notes are on the crystal's structure and ground state.", "The gap in r²SCAN is typically 20 to 30% too narrow, by our tests."], "caution": "Some of these results are doubtful; see the notes after them.", "structure": {"cell": {"a": 11.287}, "sites": [["Mg", "4a", 0.125, 0.125, 0.125], ["Mg", "8c", 0.4888, 0.4888, 0.4888], ["Si", "24e", 0.049, 0.3198, 0.4205], ["P", "8c", 0.3537, 0.3537, 0.3537], ["P", "24e", 0.1117, 0.1374, 0.3757]], "relaxed_in": "r²SCAN", "starting_structure": "a calculated one from the Open Quantum Materials Database"}, "values": {"host_band_gap_eV": 2.69, "stable_charges": [1, 0, -1], "further_charges_may_be_stable": true, "transition_levels": [{"charges": "+1/0", "above_valence_band_eV": 1.26, "below_conduction_band_eV": 1.43}, {"charges": "0/-1", "above_valence_band_eV": 1.53, "below_conduction_band_eV": 1.15}], "formation_energy_with_fermi_level_at_valence_band_top_eV": {"+1": 0.74, "0": 2.0, "-1": 3.53}, "formation_energy_with_fermi_level_in_mid_gap_eV": 2.0, "growth_for_these_energies": {"favours_the_defect": "most", "chemical_potentials_from_elements_at_0_K_eV": {"P": -0.36}, "in_equilibrium_with": ["the phases into which the crystal would decompose, in its place", "elemental Si", "solid SiP from the Materials Project"]}, "unpaired_electrons": {"+1": 0, "0": 1, "-1": 0}, "capture_of_a_carrier": {"charge_before": 1, "captures": "electron", "zero_phonon_line_eV": 1.43, "relaxation_energy_eV": 1.06, "mean_phonon_energy_meV": null, "huang_rhys_factor": null, "classical_barrier_to_nonradiative_capture_eV": null, "emission_peak_if_radiative_eV": null, "emission_width_at_300_K_eV": null}}, "ground_state": {"method": "r²SCAN", "program": "our DFT code", "energy_above_hull_meV_per_atom": 8, "magnetic_order": "none"}, "notes_on_the_results": {"notes": ["Charges from +3 to −1 were calculated, in a supercell of 68 atoms whose images lie 11.3 Å apart. There, at one mean-value k-point, away from Γ, VASP relaxed 18 defect structures with PBEsol, and then, with r²SCAN, the best at each charge that the defect held. A relaxation stops, often at its first step in the second functional, once it is predicted to gain under 4 meV more in the first or 8 meV in the second, and that gain is counted. One that runs out of steps may have up to 50 meV left. The size correction (after Kumagai and Oba) uses a static permittivity of 10.9. Of two sites it is on the one that is lowest at a charge of +1, by 1.53 eV in PBEsol. Its other charges were started only there, and on another site its levels may differ.", "Aligned by the mean electrostatic potential, HSE06's valence-band top lies 0.32 eV below r²SCAN's, and its conduction-band bottom 0.13 eV above r²SCAN's, whose gap is 2.24 eV with the supercell's settings. Unless it is said below, a deep level stays put while those edges move, so its depth changes by that edge's shift.", "It isn't clear whether one of its orbitals shifts with a band edge from r²SCAN to HSE06, which leaves its level (+2/+1) unsettled.", "At a charge of +1, one P atom nearby moves 1.6 Å, to lie between two empty sites, and then has 2 Si at 2.22 to 2.26 Å and 1 Mg at 2.54 Å, and two Si have formed a bond of 2.50 Å. At a charge of 0, with one unpaired electron and 57% of the atoms' spin on two Si, its 2 nearest Si (at first 2.23 Å away) move about 0.15 Å inwards, and its nearest Mg (at first 2.51 Å away) moves about 0.35 Å inwards. At a charge of +2, with one unpaired electron and 54% of the atoms' spin on two P, one P atom nearby moves 1.7 Å, to lie between two empty sites, and then has 2 Si at 2.24 to 2.28 Å and 1 Mg at 2.63 Å, and two Si have formed a bond of 2.48 Å. At a charge of −1, its 2 nearest Si (at first 2.23 Å away) move about 0.15 Å inwards, and its nearest Mg (at first 2.51 Å away) moves about 0.6 Å inwards.", "These energies put the crystal 8 meV per atom above its competing phases of other formulas, which is within the functional's error, so it is taken as level with them, which narrows the chemical potentials' range or fixes them.", "At a charge of +1 the defect can capture an electron from the conduction-band bottom, which frees 1.43 eV. The atoms then rearrange, by 10.7 amu^½ Å in mass-weighted distance, and give 1.06 eV to phonons, so the emission peaks at 0.36 eV. Of that relaxation, 0.04 eV is the correction for the cell's size, mostly for the ions' polarisation beyond it. The motion and its forces are only those within the cell. An atom moves by 1.5 Å or more, so that distance is too long if a like site lies nearer. By the forces that set off that motion, the phonons' mean energy is 10 meV, and so the Huang–Rhys factor is 102. That makes the band 0.25 eV wide at half its height in the cold, and 0.56 eV at 300 K. The two states' parabolas cross 0.03 eV up, which is the classical barrier to capture without light. Any error in HSE06's gap passes into these energies. One pair of parabolas doesn't describe so long a move, so the phonons' energy, the Huang–Rhys factor and the barrier can't be trusted. By these energies so much of what the capture frees goes to phonons that it would hardly give light, so its peak and width are only for information. In our tests in GaN, this method's emission peaks were 0.15 to 0.9 eV too low.", "The energy at a charge of +2 turns on whether one of its orbitals shifts with a band edge from r²SCAN to HSE06, so neither that nor its levels are settled. Whether a charge more positive than +1 is stable isn't known, since that turns on an energy that this method can't give.", "These numbers aren't settled, and are only for information. With the Fermi level at the valence-band top, the formation energy came out at 0.76 eV at a charge of +3 and 0.61 eV at +2. Counted from the valence-band top, the runs put the level (+2/+1) at 0.13 eV.", "Only the nearest neighbours are listed, so longer bonds may be left out. HSE06 often makes so wide a gap too narrow, by a few tenths of an eV or, in the widest, by over 2 eV, so levels may lie further from one edge or both than is given, and one just inside the true gap may be missed. The edges' error also passes into the formation energies of charged states, and of those with a shallow or localised carrier."], "on_the_method": {"known_error": "This sort of defect wasn't checked systematically, but donors' levels deeper than 0.1 eV were 0.4 eV from measured ones on average, and anion vacancies' 0.6 eV; formation energies were 0.5 eV off for Schottky and Frenkel pairs, nearly all in halides, and a like calculation of neutral oxygen vacancies was 0.8 eV off."}}, "run_times": {"this_property": ["Our DFT code, r²SCAN single point (68 atoms, 2×2×2 k-mesh): 41 s on 4 vCPUs (Intel Xeon).", "Our DFT code, HSE06 single point with band energies (68 atoms, 4 k-points, bands at 3 k-points): 6.2 min on 32 vCPUs (Intel Xeon).", "Our DFT code, r²SCAN single point with band energies (68 atoms, 3×3×3 k-mesh, bands at 4 k-points): 40 s on 16 vCPUs (Intel Xeon).", "Our DFT code, r²SCAN DFPT Γ-point phonons, permittivity and Born charges with their ground state (68 atoms, 3×3×3 k-mesh, further k-points of its own for the field's response): 6.9 min on 16 vCPUs (Intel Xeon).", "pydefect, finite-size charge corrections, 20 runs: 2 to 3 s each on 4 vCPUs, summing to 41 s.", "Its runs, timed or not, include those on the perfect crystal, and any on an element, but not those behind its hull of competing phases."]}}